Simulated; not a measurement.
{"formula": "ZnTe", "space_group": "F-43m", "property": "the optical frequencies, with the atoms that move in each", "method": {"name": "lattice dynamics at Γ, starting from the crystal as relaxed in optB88-vdW", "program": "VASP 6.6.1", "run_in": "optB88-vdW", "as_run": ["VASP calculated the vibrations at Γ from displacements in optB88-vdW, for the relaxed crystal."], "in_general": "The harmonic frequencies at the zone centre of the primitive cell are calculated in the ground state's own method and magnetic order, for a metal or an insulator. They leave out the longitudinal shift, anharmonicity and the rest of the zone, so they can't show that a crystal is stable. Against 15 or more crystals' measurements, r²SCAN's and HSE06's highest frequency was typically 2 or 3% off, more if soft. Our DFT code gives the force constants, or VASP the forces on displaced atoms, from which our own scripts take them. The scripts impose the crystal's symmetry and the acoustic sum rule, and find the modes."}, "notes": ["VASP calculated the vibrations at Γ from displacements in optB88-vdW, for the relaxed crystal."], "structure": {"cell": {"a": 6.166}, "sites": [["Zn", "4a", 0, 0, 0], ["Te", "4c", 0.25, 0.25, 0.25]], "relaxed_in": "optB88-vdW", "starting_structure": "a measured one from the Crystallography Open Database"}, "values": {"lowest_optical_vibration_at_Γ_in_cm⁻¹": 170, "highest_vibration_at_Γ_without_the_longitudinal_shift_in_cm⁻¹": 170}, "notes_on_the_results": {"notes": ["Optical vibrations at Γ in cm⁻¹: 170 (×3). Its kinetic energy is 66% Zn and 34% Te. In a polar crystal these are the transverse frequencies.", "Each element's frequency in cm⁻¹, if one of its atoms moved in every primitive cell, all in step, with the other atoms held, as a root mean square over sites and directions: Zn 139 and Te 99. The root mean square of all the frequencies at Γ, with the three acoustic ones as zero, is 121 cm⁻¹."]}, "run_times": {"this_calculation": ["VASP, optB88-vdW forces in one displaced cell for Γ phonons, 2 runs (2 atoms, 7×7×7 k-mesh): 26 to 31 s each on 16 vCPUs (AMD EPYC)."]}}